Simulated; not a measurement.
{"formula": "NbNiRuZn", "space_group": "I-4m2", "property": "optical response and colour of a metal", "method": {"name": "r²SCAN", "program": "dft", "known_error": "In our tests on 21 metals, its reflectance near 633 nm missed the measured one by 4 percentage points in the median, but by 19 to 28 in copper, TiN and AuAl₂, and in an earlier test by 38 in VN."}, "notes": ["The spectrum is that of independent particles, without local fields or spin–orbit coupling. The free electrons' damping isn't calculated, but taken as 0.1 eV. The transitions between bands are smeared by 0.1 eV, and their lifetimes, which would smooth peaks and dips, are left out.", "A reflectance is a flat surface's at normal incidence, and the colour is that of its mirror reflection in daylight. They and ε are means over polarisations. The film is free-standing and has that mean ε, and the sunlight is AM1.5G. The sphere is far smaller than the wavelength, and a value for a range is a mean over photon energy. The dip is the lowest clear local minimum from 390 to 750 nm, and its place is only rough.", "The lowest plasmon is taken as the first energy at which ε₁ rises through zero with an ε₂ under 2, or under 5 if that zero is sharp. The strongest peak of energy loss can lie far higher. Over 8 eV ε₁ often grazes zero, so the plasmon can be many eV wide, and another zero could have counted. Its energy hasn't been tested against measurement."], "values": {"unscreened_plasma_energy_of_free_electrons_eV": 4.37, "least_unscreened_plasma_energy_over_polarisations_eV": 2.25, "polarisation_of_plasmon_and_onset": "along c", "lowest_plasmon_eV": 15.02, "interband_onset_eV": null, "reflectance_percent": {"450 nm": 57, "550 nm": 60, "633 nm": 59, "650 nm": 59}, "permittivity_at_633_nm": {"ε1": 9.6, "ε2": 35}, "dip_in_reflectance": {"wavelength_nm": 400, "reflectance_percent": 53}, "interband_ε2": {"0.5 eV": 33, "0.75 eV": 34, "1 eV": 26, "1.25 eV": 28, "1.5 eV": 31, "2 eV": 35, "3 eV": 20, "5 eV": 9.4}, "colour_CIELAB": {"L*": 82, "a*": -1, "b*": 3, "C*": 4}, "sunlight_absorbed_by_an_opaque_piece_percent": 41, "daylight_through_a_10_nm_film_percent": 13, "width_of_hyperbolic_range_eV": 0.0, "absorption_of_a_small_sphere_in_water_um2_per_um3": {"400 to 700 nm": 9.7, "700 to 1350 nm": 3.6}, "mean_interband_ε2_from_800_to_2500_nm": 30}, "structure": {"cell": {"a": 3.999, "c": 6.897}, "sites": [["Nb", "2a", 0, 0, 0], ["Ni", "2c", 0, 0.5, 0.25], ["Ru", "2d", 0, 0.5, 0.75], ["Zn", "2b", 0, 0, 0.5]], "relaxed_in": "r²SCAN", "starting_structure": "a calculated one from the Alexandria database"}, "ground_state": {"method": "r²SCAN", "program": "dft", "energy_above_hull_meV_per_atom": 42, "magnetic_order": "none"}, "notes_on_the_results": {"notes": ["The free electrons' plasma energy is 4.37 eV (2.3 across c and 6.9 along c). The plasmon is given for light polarised along c, where the crystal conducts best. That polarisation's ε₁ first rises through zero at 1.33 eV, but with an ε₂ of 22 that is too damped to count as a plasmon. The lowest zero that is sharp, or has little loss, is the plasmon at 15.02 eV.", "Up to 8 eV, the mean ε₂ of the transitions between bands has a local peak of 35 at 2.0 eV. For light polarised along c, the ε₂ of the transitions between bands is already over 1 at 0.3 eV, the lowest energy that is looked at, so no onset is given. A clear window, in which it stays under 1 just above the plasmon, is looked for only where the plasmon lies under 5 eV.", "At 633 nm, depending on the polarisation, it reflects 61% across c and 55% along c, a contrast of 6 points.", "The absorption of a small sphere of it in water has no strong, clear peak between 0.5 and 5 eV, but rises to 50 μm² per μm³ by 5 eV. The sphere's plasmon needs ε₁ near −3.5 and a small ε₂.", "From 0.3 eV, the lowest energy that is looked at, to 1.33 eV, ε₁ is negative for one polarisation and positive for another, and that is the widest of several such stretches. But to count as hyperbolic it has to be larger in size than ε₂ in both, and no such range is 0.05 eV wide. Within that stretch it comes nearest at 0.56 eV, where ε is 33 + 38i across c and −110 + 65i along c."]}, "run_times": {"this_property": ["r²SCAN single point with independent-particle optics (4 atoms, 1,024 k-points, 63 bands, k·p interpolation between the k-points): 58 s on 4 vCPUs (Intel Xeon)."]}}